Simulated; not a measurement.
{"formula": "Ni8Pt2Sn", "space_group": "C2/m", "property": "Bader charges", "method": {"name": "r²SCAN, with Bader's analysis of the density", "program": "our DFT code", "known_error": "In our tests on over 100 crystals, our DFT code's and VASP's mean charges of an element differed by 0.01 e in the median, and by about 0.3 e at most, in perchlorates, where our DFT code's match a calculation with all the electrons."}, "notes": ["Sites are numbered by element in the order of the structure's list, and are given only where an element's atoms differ by 0.05 e or more.", "A Bader charge is not an oxidation state: in a salt it's usually smaller, and in an alloy it also counts how the atoms share the space.", "Our own script averages the atoms' charges, and gives any maximum of the density on a bond between two like atoms of a non-metal or metalloid to those atoms.", "Electrons between the atoms, as in an electride, count as an atom's unless the density has a maximum there.", "The values leave out spin–orbit coupling.", "The remaining notes are on the crystal's structure and ground state.", "r²SCAN can give a metal moments that are too large, or that the real one lacks, and can choose the wrong order."], "structure": {"cell": {"a": 13.128, "b": 3.676, "c": 5.795, "beta": 105.76}, "sites": [["Ni", "4i", 0.0886, 0, 0.4605], ["Ni", "4i", 0.1828, 0, 0.9115], ["Ni", "4i", 0.3623, 0, 0.8171], ["Ni", "4i", 0.4563, 0, 0.2826], ["Pt", "4i", 0.277, 0, 0.3561], ["Sn", "2a", 0, 0, 0]], "relaxed_in": "r²SCAN", "starting_structure": "a calculated one from the Alexandria database"}, "values": {"mean_charges_e": {"Ni": 0.07, "Pt": -0.55, "Sn": 0.55}, "charges_of_unlike_sites_e": {"Ni1": 0.12, "Ni2": 0.13, "Ni3": 0.04, "Ni4": -0.01}, "mean_basin_volumes_Å3": {"Ni": 10.9, "Pt": 16.4, "Sn": 14.8}}, "ground_state": {"method": "r²SCAN", "program": "our DFT code", "energy_above_hull_meV_per_atom": 70, "magnetic_order": "ferromagnetic"}, "run_times": {"this_property": ["Our DFT code, r²SCAN single point with Bader charges (11 atoms, 864 k-points, spin-polarised): 1.9 min on 16 vCPUs (AMD EPYC)."]}}